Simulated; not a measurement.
{"formula": "K4Mg2SnGe", "space_group": "Amm2", "property": "band gap", "method": {"name": "HSE06, without phonons or spin–orbit coupling, but for the values that name the coupling", "program": "dft", "known_error": "In our tests on 27 semiconductors to which it gave under 1 eV, HSE06 missed the measured gap by 0.2 eV on average."}, "notes": ["The change that spin–orbit coupling makes to the gap is from HSE06 made self-consistent with it.", "Coordinates of k are in the reciprocal axes of the conventional cell."], "structure": {"cell": {"a": 6.409, "b": 10.838, "c": 8.538}, "sites": [["K", "4d", 0, 0.1682, 0], ["K", "4e", 0.5, 0.1716, 0.2679], ["Mg", "4c", 0.2566, 0, 0.6478], ["Sn", "2a", 0, 0, 0.3847], ["Ge", "2b", 0.5, 0, 0.8912]], "relaxed_in": "r²SCAN", "starting_structure": "a calculated one from the Open Quantum Materials Database"}, "values": {"band_gap_eV": 0.32, "gap_type": "indirect", "valence_top_at": "zone-boundary point k = (0, 1, 0)", "conduction_bottom_at": "Γ", "least_direct_gap_eV": 0.66, "least_direct_gap_at": "Γ", "band_gap_with_spin_orbit_eV": 0.33, "least_direct_gap_with_spin_orbit_eV": 0.63}, "ground_state": {"method": "r²SCAN", "program": "dft", "energy_above_hull_meV_per_atom": 23, "band_gap_eV": 0.31, "band_gap_with_spin_orbit_eV": 0.31, "magnetic_order": "none"}, "run_times": {"this_property": ["HSE06 single point with band energies, 2 runs (8 atoms): 10 s (3×3×3 k-mesh, bands at 1 k-point) and 21 s (75 k-points, bands at 7 k-points) on 16 vCPUs.", "HSE06+SOC single point with band energies (8 atoms, 3×3×3 k-mesh, bands at 1 k-point): 1.8 min on 16 vCPUs (Intel Xeon).", "Together these used 37 vCPU-minutes."]}}